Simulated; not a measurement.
{"formula": "Ba3Pd2Sn3", "space_group": "Cmcm", "property": "Mössbauer parameters", "of": {"nucleus": "119Sn"}, "method": {"name": "r²SCAN", "program": "dft", "known_error": "In our tests its isomer shifts missed 27 measured ones by 0.12 mm/s on average, and its splittings were typically a quarter off, and too large for tin(II)."}, "notes": ["The parameters are for atoms at rest. Velocities are for the γ ray of 23.87 keV. The splitting has the sign of eQVzz, for the excited level's tabulated quadrupole moment Q of −132 mb (Stone, IAEA, INDC(NDS)-0833, 2021). A site's number counts its element's sites in the structure's order.", "The isomer shift is against CaSnO₃ or SnO₂, from the density at the nucleus by a straight line that is fitted to the measured shifts of 27 sites. How well it ranks similar crystals hasn't been tested.", "Spin–orbit coupling is left out, which can move the gradients at and beside Sn. In our tests it moved some heavy elements' by next to nothing, and Bi's in Bi₂Se₃ by over half."], "values": {"sites": {"Sn1": {"isomer_shift_mm_per_s": 1.97, "quadrupole_splitting_mm_per_s": -0.63, "Vzz_1e21_V_per_m2": 7.16, "asymmetry": 0.59, "Vzz_axis": "along a"}, "Sn2": {"isomer_shift_mm_per_s": 1.99, "quadrupole_splitting_mm_per_s": 0.74, "Vzz_1e21_V_per_m2": -8.64, "asymmetry": 0.43, "Vzz_axis": "at 41° to its shortest bond (to Pd)"}}, "mean_isomer_shift_mm_per_s": 1.98}, "structure": {"cell": {"a": 4.646, "b": 12.33, "c": 17.473}, "sites": [["Ba", "4c", 0, 0.1722, 0.25], ["Ba", "8f", 0, 0.4652, 0.1068], ["Pd", "8f", 0, 0.2351, 0.6114], ["Sn", "4c", 0, 0.8747, 0.25], ["Sn", "8f", 0, 0.1865, 0.041]], "relaxed_in": "r²SCAN", "starting_structure": "a calculated one from the Alexandria database"}, "ground_state": {"method": "r²SCAN", "program": "dft", "energy_above_hull_meV_per_atom": 87, "magnetic_order": "none"}, "notes_on_the_results": {"notes": ["By Löwdin's projections, Sn1's valence shell holds 1.37 s and 3.02 p electrons, of which the p orbital along the axis of Vzz holds 0.95 electrons, and the two across it 1.04 each on average; Sn2's valence shell holds 1.42 s and 2.78 p electrons, of which the p orbital along the axis of Vzz holds 1.00 electrons, and the two across it 0.89 each on average. These counts move charge from anions to cations, so they compare only between sites with like neighbours, and to about 0.03 electron. In our tests an imbalance of under 0.2 electron followed the gradient poorly. In a few test crystals an s electron was worth about +3.6 mm/s of shift, and a p electron −0.4."]}, "run_times": {"this_property": ["r²SCAN single point with electric field gradients, 2 runs (16 atoms): 23 s (192 k-points) and 47 s (480 k-points) on 16 vCPUs (Intel Xeon).", "r²SCAN single point (16 atoms, 192 k-points): 44 s on 16 vCPUs (Intel Xeon).", "Together these used 30 vCPU-minutes."]}}